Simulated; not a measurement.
{"formula": "NpOCl2", "space_group": "Immm", "property": "effective masses", "method": {"name": "r²SCAN+rVV10 without spin–orbit coupling or phonons, as the bare bands' conductivity masses, averaged over each edge's carriers at 300 K", "program": "The DFT code and BoltzTraP2 26.3.1"}, "notes": ["The layers lie in the ab plane.", "A carrier's mass is the harmonic mean over directions.", "The distance to the next band is the least at one k-point, among the states within 0.1 eV of the edge.", "The masses are averaged over magnetic domains.", "The moments are held in their order, which a real crystal may have lost at 300 K. Another order, even of nearly the same energy, can halve or double a heavy mass.", "Values are capped at 50 mₑ. A heavier mass is only rough, and the interpolation's noise can make it far too light.", "In reality an actinide's 5f bands are much changed by spin–orbit coupling and by correlation, which are left out, so the figures for any edge that is made of them are only a rough guide.", "The remaining notes are on the crystal's structure and ground state.", "A partly filled 5f shell has several states in r²SCAN, and a calculation can end in one that is up to 0.1 eV per atom above the lowest, with another gap and another ranking of the magnetic orders. An order of the 5f electrons can distort a crystal far more here than it really does: in our tests it strained a cubic one by 3.5%.", "The ground state's moments on neptunium are the spins alone, without the orbital moments that spin–orbit coupling brings. The real moments on neptunium, and their order, may be quite different, or they may vanish.", "r²SCAN puts the filled 5f levels of neptunium too high and the empty ones too low, so the real gap may be much wider than r²SCAN's, as it was by 1.5 to 2 eV in our tests of three dioxides.", "With spin–orbit coupling a gap in r²SCAN+rVV10 is usually too narrow, so it needn't be nearer the real one than the gap without.", "r²SCAN+rVV10 can choose the wrong magnetic order, or give one to a crystal that really has none."], "caution": "Some of these results are doubtful; see the notes after them.", "structure": {"cell": {"a": 4.12, "b": 4.237, "c": 10.906}, "sites": [["Np", "2a", 0, 0, 0], ["O", "2b", 0, 0.5, 0.5], ["Cl", "4j", 0.5, 0, 0.3408]], "relaxed_in": "r²SCAN+rVV10", "starting_structure": "a calculated one from the Open Quantum Materials Database"}, "values": {"electron_mass_mₑ": 12, "electron_masses_by_direction_mₑ": {"along b": 7.5, "along a": 9.0, "along c": "over 50"}, "electron_mass_within_layers_mₑ": 8.2, "electron_density_of_states_mass_mₑ": 15, "effective_density_of_conduction_states_at_300_K_per_cm3": 1.5e+21, "distance_to_the_next_conduction_band_of_its_spin_eV": 0.1, "hole_mass_mₑ": 16, "hole_masses_by_direction_mₑ": {"along b": 11, "along c": 12, "along a": 49}, "hole_mass_within_layers_mₑ": 18, "hole_density_of_states_mass_mₑ": 12, "effective_density_of_valence_states_at_300_K_per_cm3": 1e+21, "distance_to_the_next_valence_band_of_its_spin_eV": 0.06}, "ground_state": {"method": "r²SCAN+rVV10", "program": "dft", "energy_above_hull_meV_per_atom": 70, "magnetic_order": "antiferromagnetic", "kind_of_order_is_decided_in_this_method": false}, "notes_on_the_results": {"notes": ["Electrons: 7.53 mₑ along b, 8.98 along a and 280 along c, with a harmonic mean of 12.1. Within the layers the mass runs from 7.53 mₑ along b to 8.98 along a, with a harmonic mean of 8.19. Their density-of-states mass, with all bands and valleys, is 15.5 mₑ. At the edge's own wavevector, the next band of its spin lies 0.22 eV higher. Among the states within 0.1 eV of the edge, that vertical distance falls to about 0.10 eV.", "The gap of these bands, 1.42 eV, is well under HSE06's, 3.48, so their edges may be other states than the real ones, or have other shapes.", "The magnetic cell is twice as large as the crystal's primitive cell. That folds the bands, so the next band can be the same one, brought from another wavevector.", "The remaining notes are on the crystal's structure and ground state.", "The crystal's relaxation began in space group C2/m with 4 atoms in the primitive cell, and ended within 0.03 Å of the higher symmetry of space group Immm.", "The crystal lies 70 meV per atom above another structure of this formula, one built by analogy with a form of PaOCl₂, in space group Pbam.", "Its orders lie further apart than couplings of spins could put them, mostly by their fillings of the 5f orbitals, so the order is in doubt."], "on_the_method": {"known_error": "We have no test on magnets or on bands as narrow as its electrons' and holes', whose masses depend strongly on the functional, and whose real carriers often hop as small polarons."}}, "run_times": {"this_property": ["r²SCAN+rVV10 single point with band energies, 4 runs (8 atoms, 216 k-points, spin-polarised): from 62 s (bands at 169 k-points) to 79 s (bands at 320 k-points) on 16 vCPUs (AMD EPYC), summing to 4.9 min.", "BoltzTraP2, band interpolation and Boltzmann transport (8 atoms, 14 bands, 434 irreducible k-points): 12 s on 4 vCPUs (AMD EPYC).", "Together these used 79 vCPU-minutes."]}}